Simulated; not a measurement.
{"formula": "Cr2Rh3Pt3", "space_group": "Pmmm", "property": "magnetic ground state among collinear orders", "method": {"name": "r²SCAN", "program": "dft", "known_error": "On metals of V to Ni other than oxides and halides in our tests, it told rightly whether a magnet has a net moment or is an antiferromagnet in 82 of 96, made strong magnets' net moments 14% too large on average, and gave moments to 13 of 22 that have no magnetic order. Its competing phases and elements may have used any of our builds. Put on one zero, their energies agreed within 0.13 meV per atom in nine of ten, but about one magnetic run in fifty ended in another state."}, "notes": ["The moments are spins alone, and a site's is that within a sphere whose radius is about 0.4 of its atom's shortest bond.", "The values with spin–orbit coupling rest on a further run, with no atom moved and the spins started along c. All the others leave it out.", "r²SCAN puts the magnetic metals Cr, Fe and Co too low in energy beside many of their compounds, so one that has been made can seem unstable, most of all where that element is among its competing phases.", "Plain r²SCAN's moments in the antiferromagnetic metals that we tested were about right where the measured ones are large, but 1 to 2 μB too high where those are about 2 μB or less. Plain r²SCAN also gives moments, small or large, to many metals that have no magnetic order."], "caution": "Some of these results are doubtful; see the notes after them.", "values": {"magnetic_order": "antiferromagnetic", "kind_of_order_is_decided_in_this_method": true, "net_moment_μB_per_formula_unit": 0.0, "site_moments_μB": {"Cr": [3.01, -3.01]}, "with_spin_orbit": {"sizes_of_spin_moments_μB": {"Cr": 3.01}}, "without_it_on_the_same_k_points": {"sizes_of_spin_moments_μB": {"Cr": 3.02}}, "list_of_orders": [{"order": "the ground state's order (spins opposed in all of the Cr–Cr pairs at 3.78 Å, all at 3.84 Å and all at 3.89 Å)", "energy_meV_per_magnetic_atom": -0.2}, {"order": "parallel spins", "energy_meV_per_magnetic_atom": 0}, {"order": "spins opposed in none of the Cr–Cr pairs at 3.78 Å, none at 3.84 Å and all at 3.89 Å", "energy_meV_per_magnetic_atom": 2.8}, {"order": "spins opposed in all of the Cr–Cr pairs at 3.78 Å, all at 3.84 Å and none at 3.89 Å", "energy_meV_per_magnetic_atom": 10.7}]}, "structure": {"cell": {"a": 3.841, "b": 3.852, "c": 7.68}, "sites": [["Cr", "2q", 0, 0, 0.246], ["Rh", "1b", 0.5, 0, 0], ["Rh", "1d", 0.5, 0, 0.5], ["Rh", "1e", 0, 0.5, 0], ["Pt", "1g", 0, 0.5, 0.5], ["Pt", "2t", 0.5, 0.5, 0.2472]], "relaxed_in": "r²SCAN", "starting_structure": "a calculated one from the Alexandria database"}, "ground_state": {"method": "r²SCAN", "program": "dft", "energy_above_hull_meV_per_atom": 10}, "notes_on_the_results": {"notes": ["By their coarse meshes of k-points, the list's energies can be several meV off.", "Spins are opposed in all of the Cr–Cr pairs at 3.78 Å and in all at 3.85 Å. The spins form alternating (112) layers, 2.2 Å apart.", "This is the lowest state found from 19 collinear starts. The list's distances and energies, per Cr, are from rougher runs with fewer k-points, on the structure relaxed from parallel spins. With the two compared states relaxed and with the full k-points, this state lies 7.1 meV per Cr below parallel spins. The list leaves out further states, from +55 up."]}}